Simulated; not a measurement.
{"formula": "CoNi2", "space_group": "P2_1/m", "property": "magnetic ground state among collinear orders", "method": {"name": "r²SCAN", "program": "dft", "known_error": "On metals of V to Ni other than oxides and halides in our tests, it told rightly whether a magnet has a net moment or is an antiferromagnet in 82 of 96, made strong magnets' net moments 14% too large on average, and gave moments to 13 of 22 that have no magnetic order. Its competing phases and elements may have used any of our builds. Put on one zero, their energies agreed within 0.13 meV per atom in nine of ten, but about one magnetic run in fifty ended in another state."}, "notes": ["The moments are spins alone, and a site's is that within a sphere whose radius is about 0.4 of its atom's shortest bond.", "A label such as Ni1 counts that element's sites, in the structure's order.", "Moments that are too large can reverse the polarisation's sign, as they do in iron.", "r²SCAN puts the magnetic metals Cr, Fe and Co too low in energy beside many of their compounds, so one that has been made can seem unstable, most of all where that element is among its competing phases.", "In our tests r²SCAN made most magnetic metals' net moments too large, a few by over half. A weak moment can be several times too large, and even a large one may not be real."], "caution": "Some of these results are doubtful; see the notes after them.", "values": {"magnetic_order": "ferromagnetic", "kind_of_order_is_decided_in_this_method": true, "net_moment_μB_per_formula_unit": 3.29, "magnetisation_T": 1.21, "site_moments_μB": {"Co": 1.99, "Ni1": 0.78, "Ni2": 0.78}, "spin_polarisation_at_fermi_level_percent": -75, "list_of_orders": [{"order": "parallel spins", "energy_meV_per_magnetic_atom": 0}, {"order": "spins opposed in none of the Co–Co pairs at 2.45 Å, none of the Ni2–Ni2 pairs at 2.46 Å, 2/3 of the Ni1–Ni1 pairs at 2.47 Å and 2/3 of the Ni1–Ni2 pairs at 2.47 Å (0.2 to 0.8 μB on Ni)", "energy_meV_per_magnetic_atom": 53}, {"order": "spins opposed in none of the Co–Co pairs at 2.45 Å, half of the Ni2–Ni2 pairs at 2.46 Å, 1/3 of the Ni1–Ni1 pairs at 2.47 Å and 2/3 of the Ni1–Ni2 pairs at 2.47 Å (0.2 to 0.6 μB on Ni)", "energy_meV_per_magnetic_atom": 81}]}, "structure": {"cell": {"a": 4.289, "b": 2.454, "c": 6.194, "beta": 103.31}, "sites": [["Co", "2e", 0.0304, 0.25, 0.3353], ["Ni", "2e", 0.2486, 0.25, 0.9985], ["Ni", "2e", 0.472, 0.25, 0.6665]], "relaxed_in": "r²SCAN", "starting_structure": "a calculated one from the Alexandria database"}, "ground_state": {"method": "r²SCAN", "program": "dft", "energy_above_hull_meV_per_atom": 33}, "notes_on_the_results": {"notes": ["By their coarse meshes of k-points, the list's energies can be several meV off.", "The polarisation is averaged over about 0.1 eV, and is negative since it favours the minority spin.", "Another structure of this formula, one from Alexandria in space group Immm, lies 28 meV per atom below the crystal.", "This is the lowest state found from 34 collinear starts. The list's distances and energies, per Co or Ni atom, are from rougher runs with fewer k-points, on the structure relaxed from parallel spins. With the two compared states relaxed and with the full k-points, the best other state lies 52 meV per Co or Ni atom higher. The list leaves out further states, from +89 up."]}}